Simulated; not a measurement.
{"formula": "BaCu2O2", "space_group": "I4_1/amd", "property": "point defect", "of": {"defect": "interstitial H"}, "method": {"name": "DD-RSH-CAM supercell at one k-point, with the atoms held where r²SCAN left them after a search in PBEsol, and corrected for its size", "program": "VASP 6.6.1, with our DFT code for the band gap and the permittivities, and pydefect 0.10.1 for the correction", "known_error": "Hydrogen's levels were 0.13 eV from measured ones on average in eight semiconductors."}, "notes": ["Charges from +1 to −1 were calculated, in a supercell of 50 atoms whose images lie 10.0 Å apart. There, at one mean-value k-point, away from Γ, VASP relaxed ten defect structures with PBEsol, and then, with r²SCAN, the best at each charge that the defect held. A relaxation stops, often at its first step in the second functional, once it is predicted to gain under 4 meV more in the first or 8 meV in the second, and that gain is counted. One that runs out of steps may have up to 50 meV left. The size correction (after Kumagai and Oba) uses a static permittivity of 11.0 to 16.5 by axis.", "Only its likeliest places were calculated, so a lower one may have been missed. Only the nearest neighbours are listed, so longer bonds may be left out.", "The remaining notes are on the crystal's structure and ground state.", "r²SCAN puts Cu's and Ag's filled d levels too high, so such a compound's gap is typically 0.8 to 1.5 eV too narrow, and can close."], "values": {"host_band_gap_eV": 3.52, "stable_charges": [1, 0, -1], "transition_levels": [{"charges": "+1/0", "above_valence_band_eV": 2.03, "below_conduction_band_eV": 1.49}, {"charges": "0/-1", "above_valence_band_eV": 2.73, "below_conduction_band_eV": 0.78}]}, "structure": {"origin_choice": 2, "cell": {"a": 5.729, "c": 10.033}, "sites": [["Ba", "4a", 0, 0.75, 0.125], ["Cu", "8d", 0, 0, 0.5], ["O", "8e", 0, 0.25, 0.1372]], "relaxed_in": "r²SCAN", "starting_structure": "a measured one from the Crystallography Open Database"}, "ground_state": {"method": "r²SCAN", "program": "our DFT code", "energy_above_hull_meV_per_atom": 0, "magnetic_order": "none"}, "notes_on_the_results": {"notes": ["VASP then ran DD-RSH-CAM on three of the defect's structures and on the perfect cell, with the atoms held. Those are the states that were stable in r²SCAN or might become so, and the hybrid hasn't tested any other charge. The valence-band top is the perfect cell's highest level, moved by r²SCAN's step from its k-point to the true top, and the gap of 3.5 eV is DD-RSH-CAM's by our DFT code. DD-RSH-CAM's share of exact exchange falls from 100% at short range to 18% at long range, which is the inverse of the crystal's electronic permittivity, and is half way between at 0.4 Å. In our tests DD-RSH-CAM gives Cu₂O its measured gap, but makes those of CuCl, CuBr and CuI 0.5 to 0.8 eV too wide.", "As the Fermi level rises through the gap, the defect's charge goes from +1 to 0, then −1. (+1/0) lies 2.03 eV above the valence-band top and 1.49 eV below the conduction-band bottom. (0/−1) lies 2.73 eV above the valence-band top and 0.78 eV below the conduction-band bottom.", "Counting from the valence-band top, the study from r²SCAN's energies, in HSE06's gap of 2.6 eV, has (+1/0) at 1.72 eV; (0/−1) at 1.94 eV. That puts (+1/0) 0.86 eV and (0/−1) 0.65 eV below HSE06's conduction-band bottom.", "At a charge of +1, it has 1 O at 0.98 Å, and one Cu atom has moved 1.5 Å away from it. At a charge of 0, with one unpaired electron and 74% of the atoms' spin on two Cu, it has 2 Cu at 1.65 Å. At a charge of −1, it has 2 Cu at 1.68 Å and 1 Ba at 2.45 Å."]}, "run_times": {"this_property": ["Our DFT code, r²SCAN DFPT permittivity and Born charges with their ground state (10 atoms, 5×5×5 k-mesh, 5×5×5 k-mesh for the density and further k-points of its own for the field's response): 15 s on 16 vCPUs (AMD EPYC).", "Our DFT code, RPA@r²SCAN dielectric matrix at one q-point with its ground state (10 atoms, 4 k-points, 687 empty bands, 150 eV screening cutoff): 11 s on 16 vCPUs (AMD EPYC).", "Our DFT code, DD-RSH-CAM single point (10 atoms, 75 k-points): 30 s on 16 vCPUs (AMD EPYC).", "Our DFT code, r²SCAN single point (10 atoms, 75 k-points): 9 s on 4 vCPUs (Intel Xeon Platinum 8259CL).", "Our DFT code, HSE06 single point (10 atoms, 75 k-points): 19 s on 16 vCPUs (AMD EPYC).", "Our DFT code, r²SCAN single point with band energies (10 atoms, 5×5×5 k-mesh, bands at 4 k-points): 8 s on 4 vCPUs (AMD EPYC).", "Our DFT code, r²SCAN DFPT Γ-point phonons, permittivity and Born charges with their ground state (10 atoms, 5×5×5 k-mesh, 5×5×5 k-mesh for the density and further k-points of its own for the field's response): 31 s on 16 vCPUs (AMD EPYC).", "pydefect, finite-size charge corrections, 12 runs: 2 to 3 s each on 4 vCPUs (AMD EPYC), summing to 28 s.", "Its runs, timed or not, include those on the perfect crystal, and the semilocal search for the defect's structures."]}}